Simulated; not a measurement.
{"formula": "Rb2TlZnCl5", "space_group": "I4/mcm", "property": "orbital make-up of the electronic states", "method": {"name": "r²SCAN+rVV10, with Löwdin's projections of the states", "program": "our DFT code", "known_error": "In our tests on 61 crystals, our DFT code and VASP agreed within 0.05 eV on a centre and 1 point on a share nine times in ten, but another choice of orbitals often changes a share by 10 to 60% of itself, and typically moves a centre by 0.1 eV, or by 0.3 for an early metal's d and 0.7 for a metal's p."}, "notes": ["Our DFT code projects the states on free atoms' orbitals, made orthogonal by Löwdin's method, and our own script averages over energy, so counts and shares are approximate.", "A shell's centre is the mean energy of the middle 80% of its filled states, over all its element's atoms, and its marks are the means around their 10% and 90% points. Its count includes its share of the bonds, so a formally empty shell has one too.", "In our tests against measurement (in arXiv:1505.05245 and arXiv:2007.11150), r²SCAN put the d states of Zn and Cd 1.6 to 3.2 eV too high.", "Energies are from the valence-band top, and states are counted down to −17 eV. A shell may have gaps between its marks, so its centre is a mean and needn't be a level. Weight in a distant band can pull a mark far out, and the centre too.", "The shares of the highest filled and the lowest empty state are means over any states that are degenerate with them. Those within 0.3 eV can differ, since a flatter band nearby can outweigh that state.", "The rest of the states lies in shells that aren't named, such as most elements' outer s, or in no orbital, as between the atoms. Most metals' empty p shells aren't projected on, so their neighbours' counts and shares take in part of that weight.", "These states are calculated without spin–orbit coupling, which would split Rb 4p and Tl 6p.", "The remaining notes are on the crystal's structure and ground state.", "Without spin–orbit coupling, the gap in r²SCAN+rVV10 of a halide of Tl or Pb is typically about 10% too narrow.", "With spin–orbit coupling a gap in r²SCAN+rVV10 is usually too narrow, so it needn't be nearer the real one than the gap without."], "structure": {"cell": {"a": 8.634, "c": 13.851}, "sites": [["Rb", "8h", 0.158, 0.658, 0], ["Tl", "4a", 0, 0, 0.25], ["Zn", "4b", 0, 0.5, 0.25], ["Cl", "4c", 0, 0, 0], ["Cl", "16l", 0.1482, 0.6482, 0.3465]], "relaxed_in": "r²SCAN+rVV10", "starting_structure": "a calculated one from the Alexandria database"}, "values": {"filled_shells": {"Rb 4p": {"electrons_per_atom": 6.0, "centre_eV": -8.89, "lower_mark_eV": -9.1, "upper_mark_eV": -8.7}, "Tl 6s": {"electrons_per_atom": 2.0, "centre_eV": -3.16, "lower_mark_eV": -3.9, "upper_mark_eV": -0.7}, "Tl 6p": {"electrons_per_atom": 0.7, "centre_eV": null, "lower_mark_eV": null, "upper_mark_eV": -0.7}, "Zn 3d": {"electrons_per_atom": 10.0, "centre_eV": -5.45, "lower_mark_eV": -5.6, "upper_mark_eV": -4.0}, "Cl 3p": {"electrons_per_atom": 5.7, "centre_eV": -1.55, "lower_mark_eV": -3.6, "upper_mark_eV": -0.4}}, "shares_within_0.3_eV_of_the_valence_band_top_percent": {"Cl 3p": 90, "Tl 6s": 8, "Tl 6p": 1, "the rest": 1}, "shares_within_0.3_eV_of_the_conduction_band_bottom_percent": {"Tl 6p": 75, "Cl 3p": 3, "the rest": 22}, "shares_of_the_highest_filled_state_percent": {"Cl 3p": 86, "Tl 6s": 13, "the rest": 1}, "shares_of_the_lowest_empty_state_percent": {"Tl 6p": 73, "Cl 3p": 1, "the rest": 26}}, "ground_state": {"method": "r²SCAN+rVV10", "program": "our DFT code", "energy_above_hull_meV_per_atom": 20, "magnetic_order": "none"}, "notes_on_the_results": {"notes": ["Part of Tl 6p lies far down, among the s bands, which pull its lower mark down to −14.3 eV, and can pull its centre too, which comes out at −3.98 eV, so neither is given as a value.", "The highest energy at which Rb 4p holds most of the states is −8.68 eV, and the next band begins 3.10 eV above that."]}, "run_times": {"this_property": ["Our DFT code, r²SCAN+rVV10 single point with density of states (18 atoms, 4×4×4 k-mesh, 8×8×8 k-mesh for the density of states): 51 s on 16 vCPUs (Intel Xeon)."]}}